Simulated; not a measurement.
{"title": "Selective deposition: binding and first reactions of Hf(MeCp)₂Me(OMe) [methoxo(methyl)bis(methylcyclopentadienyl)hafnium] on bare amorphous Al₂O₃", "notation": "A star marks what is bound to the surface. MeCp is methylcyclopentadienyl, Me is methyl and OMe is methoxo.", "series": [{"series": "Selective deposition: Hf(MeCp)₂Me(OMe) [methoxo(methyl)bis(methylcyclopentadienyl)hafnium] on each surface", "what_changes": "the surface"}, {"series": "Selective deposition: each precursor on bare amorphous Al₂O₃", "what_changes": "the precursor"}], "method": {"slab": "The slab was cut from a glass that the learned potential PET-MAD-S 1.6 quenched from the melt, and that r²SCAN+rVV10 relaxed to zero stress. Its lower part is held, and carries three split water molecules. That potential placed the water, and annealed the slab, and r²SCAN+rVV10 then chose among several forms. For this record DFT relaxed all but the 52 held atoms of the slab's 99 (Al₃₆H₆O₅₇), in a periodic cell of 10.36 by 10.70 Å at 90° (1.11 nm²) that is 32.5 Å high.", "dft": "Plane-wave PAW DFT, with a cutoff of 540 eV (around which the plane waves fade out), the Γ point alone, Gaussian smearing of 0.01 eV and a dipole correction. Each gas is one molecule in a box, at the same cutoff. Structures were converged on r²SCAN+rVV10's own forces, to 0.03 eV/Å unless a doubt says otherwise, by our optimiser, in which a learned potential only chooses the next point. Each energy is then a single point with a search for lower electronic states, magnetic ones included. The values in HSE06-D3(BJ), optB88-vdW, rev-vdW-DF2 and ωB97M-V are such single points on r²SCAN+rVV10's structures, and not those methods' own minima or saddles.", "search_for_poses": "Poses of the whole molecule were proposed by the learned potential PET-MAD-S 1.6.0 and another learned potential, from 240 starts and by brief heating. DFT relaxed 6 of the lowest. The bound state is the lowest that stayed whole, of those and of the reactions' own starts, and a lower one may exist.", "search_for_reactions": "The sorts of reaction were chosen by rule, from the molecule's groups and the face's sites. Each was searched with the potential PET-MAD (PET-MAD-S 1.6, learned from r²SCAN without spin), with D3(BJ) added, from many docked starts at a few sites of each kind and from the lowest poses, by climbing from half-made bonds and by driving them. A second search with a learned potential proposed further paths. DFT followed the likeliest paths of the likeliest sorts, going by their tops and by how firmly their products are held. A product is its own path's, and a lower one may lie at another site. No barrier was searched for between the gas, the bound state and a path's own start. A lower path, or another reaction altogether, may exist.", "states": "All of these are r²SCAN+rVV10's, unless a key names another method. An atom's number is its place in the cell, and a bonded neighbour is any atom within about 1.3 times the sum of the covalent radii, which at a saddle can be a mere contact. Energies count from the surface before the step, with any arriving gas far away. An imaginary wavenumber is from DFT's curvature along a direction that the optimiser's model gave, so its size is a lower limit. A slab's gap and edges are those of the whole thin slab at its k-points, surface states and underside included, so they aren't the material's own. Where a molecule has no bound empty level, its LUMO is a state of its box. The dipole is the whole cell's, and is positive where its positive end is on top. Positions are those of the molecule and the atoms that hold it, with the vacuum along +z."}, "known_errors": ["This method's transition states missed our check against measurements: r²SCAN+rVV10 put 18 of 19, mostly of small molecules on silicon and metals, lower against the gas than experiments do, and was off by 0.38 eV on average (76% of their mean size, or 3.7 decades in a rate at 250 °C), and rev-vdW-DF2 by 0.30 eV (59%). A second check judged r²SCAN+rVV10's mean errors by pass marks that we fixed beforehand. Its measurements are mostly of small molecules, and its desorptions mostly of weakly bound ones, near 200 K. The 55 free-energy barriers to desorption from metals were 22% off, mostly too high, which passes, but is no better than guessing one value for all (rev-vdW-DF2 was 30% off, mostly too low, and misses). Without Au and Ag r²SCAN+rVV10's error is 32%, which would miss. The 31 on bare oxides and graphite were 18% off, which passes (rev-vdW-DF2 was 29% off, and misses). The 20 prefactors of desorption were 1.5 decades off, mostly too high, which only just passes, but is no better than guessing one value for all. The 16 free-energy barriers to a first reaction on metals were 26% off, mostly too low, which misses (rev-vdW-DF2 was 26% off, mostly too low, and misses). The 14 free-energy barriers to a layer's decomposition on metals were 51% off, mostly too high, which misses, and is no better than guessing one value for all (rev-vdW-DF2 was 50% off, and misses). The worst was four times too high, in a perfect layer that left its fragments no free site, and 3 more layers gave no value. The 10 chances that a precursor reacts at a collision were 4.2 decades off, too high in 8, which misses, and is no better than guessing one value for all (rev-vdW-DF2 was 4.0 decades off, too high in 8, and misses). About half of those references are our estimates from the dose that saturates a face, whereas the calculation is for its best site. The 12 chances that H₂ or CH₄ reacts at a collision with a metal were 1.6 decades off, too high in 12, which passes (rev-vdW-DF2 was 1.0 decades off, too high in 10, and passes). The 43 full layers' densities were 27% off, which misses. On metals the outcome was right for 42 of 43 molecules that react on heating, and 18 of 27 that leave whole, which misses. Another 5 of its slowest cases hadn't ended. No rate was checked for a precursor of Mo, Ru or Hf, on a native oxide, or for any precursor on a layer.", "In r²SCAN+rVV10, 39 bound states moved by 0.02 eV on average (1% of the binding), and by 0.2 eV at most. The tops of 34 fastest reactions moved by 0.11 eV (11% of the barrier): four were lower by 0.1 to 0.5 eV, and three were higher, the worst by 0.8 and 1.2 eV. Once a slower reaction's top fell by 0.5 eV, which made it the fastest. Both searches share their potentials and their rules for sites, so they can miss the same path.", "Outside the rates, energies are electronic ones, extrapolated to no smearing, with no zero-point, thermal or entropy terms and no spin–orbit coupling. They hold for this slab and coverage, and the slab's size wasn't varied for this case.", "The face is one ideal slab, without steps, defects or impurities other than any that its description names, and it carries one such molecule in each cell.", "These are calculated steps on ideal slabs, and no forecast of whether or where a film grows, even where the methods agree. A rule that we built on such steps called 22 of 50 published cases of selective deposition rightly (44%), where always saying “no selectivity” gets 25."], "doubts": ["This is one patch of 1.1 nm² of one glass, whose sites differ from each other and from other patches'.", "Some of these results are doubtful; see the notes after them."], "binding": {"value": {"quantity": "adsorption energy, which is negative where it binds. With its sign turned it's the barrier to desorption, if none lies in the way of adsorption", "eV": {"r²SCAN+rVV10": -2.82, "HSE06-D3(BJ)": -3.01, "optB88-vdW": -2.86, "rev-vdW-DF2": -2.49, "ωB97M-V": -3.0}, "agreement": "The slab's 5 methods with dispersion agree on the sign, and span 0.52 eV, or 18% of r²SCAN+rVV10's value."}, "relaxed_poses_above_the_lowest_in_r²SCAN+rVV10_eV": "0.00 (it reacted), 0.09, 0.09, 0.25, 0.50, 0.69. These are the relaxations' own energies, before any search for a lower magnetic state.", "held_by": "1 bond between its O and the face's Al and 1 bond between its Hf and the face's O", "shortest_distances_Å": {"its O to the face's Al": 1.77, "its Hf to the face's O": 2.19}, "its_most_stretched_bond": "Hf–O, by 20%", "states": {"the surface alone": {"bonded_neighbours_Å": {"O71": "Al88 1.67, Al89 1.77", "Al88": "O71 1.67, O82 1.67, O61 1.76"}, "bader_charges_e": {"O71": -1.68, "Al88": 2.54}, "gap_eV": {"r²SCAN+rVV10": 4.33, "HSE06-D3(BJ)": 5.39}, "band_edges_from_the_vacuum_eV": {"r²SCAN+rVV10": {"highest_filled": -7.2, "lowest_empty": -2.87}, "HSE06-D3(BJ)": {"highest_filled": -8.03, "lowest_empty": -2.64}}, "dipole_e_Å": -0.65}, "the free molecule": {"bonded_neighbours_Å": {"Hf100": "O132 1.93, 11 C at 2.26 to 2.56", "O132": "C131 1.39, Hf100 1.93"}, "bader_charges_e": {"Hf100": 2.27, "O132": -1.24}, "homo_lumo_gap_eV": {"r²SCAN+rVV10": 4.4, "HSE06-D3(BJ)": 5.19}}, "the bound molecule": {"bonded_neighbours_Å": {"O71": "Al88 1.75, Al89 1.83, Hf100 2.19", "Al88": "O82 1.71, O71 1.75, O132 1.77, O61 1.79", "Hf100": "O71 2.19, O132 2.32, 11 C at 2.32 to 2.61", "O132": "C131 1.41, Al88 1.77, Hf100 2.32"}, "bader_charges_e": {"O71": -1.61, "Al88": 2.58, "Hf100": 2.3, "O132": -1.39, "sum over the atoms from the gas": -0.1}, "gap_eV": {"r²SCAN+rVV10": 3.41, "HSE06-D3(BJ)": 4.09}, "dipole_e_Å": -0.09}}, "vibrations": {"method": "r²SCAN+rVV10, harmonic, with imaginary wavenumbers written as negative", "moving_atoms": "C14H20HfO2", "zero_point_energy_less_the_reactants_eV": 0.1, "wavenumbers_per_cm": [3251, 3247, 3236, 3231, 3220, 3216, 3209, 3204, 3129, 3116, 3092, 3078, 3077, 3072, 3048, 3035, 3023, 3020, 2977, 2972, 1529, 1524, 1502, 1494, 1489, 1489, 1488, 1475, 1474, 1473, 1464, 1445, 1435, 1430, 1426, 1409, 1389, 1385, 1381, 1264, 1261, 1257, 1252, 1195, 1177, 1172, 1105, 1099, 1097, 1072, 1069, 1053, 1050, 1045, 1035, 988, 977, 954, 951, 923, 912, 873, 869, 858, 844, 830, 818, 810, 798, 722, 687, 649, 646, 627, 625, 622, 615, 584, 550, 515, 426, 384, 361, 354, 337, 332, 328, 298, 291, 284, 267, 262, 249, 237, 224, 213, 205, 178, 164, 160, 145, 132, 130, 125, 86, 78, 60, 55, 44, 40, 23]}, "positions_Å": "O61 0.70 5.55 14.87; O71 -1.58 6.69 16.23; O82 0.99 8.19 15.06; Al88 0.11 6.94 15.83; Al89 -2.68 5.69 15.17; Hf100 -1.64 6.64 18.42; C101 -0.01 5.33 19.90; C102 -0.27 4.46 18.81; C103 0.74 3.91 17.86; C104 -1.63 4.13 18.86; C105 -2.21 4.75 19.99; C106 -1.20 5.47 20.65; H107 0.95 5.75 20.15; H108 1.62 4.55 17.77; H109 0.33 3.77 16.86; H110 1.10 2.94 18.21; H111 -2.15 3.50 18.15; H112 -3.24 4.67 20.31; H113 -1.30 6.04 21.56; C114 -1.17 8.68 19.80; C115 -1.27 9.22 18.50; C116 -0.22 9.99 17.77; C117 -2.59 9.00 18.05; C118 -3.32 8.39 19.10; C119 -2.45 8.19 20.19; H120 -0.29 8.71 20.43; H121 -0.51 11.05 17.74; H122 -0.09 9.67 16.73; H123 0.74 9.93 18.27; H124 -2.98 9.25 17.08; H125 -4.37 8.13 19.07; H126 -2.72 7.77 21.14; C127 -3.76 5.94 17.80; H128 -4.29 6.67 17.19; H129 -3.77 4.97 17.27; H130 -4.39 5.75 18.67; C131 1.71 7.37 18.15; O132 0.49 6.98 17.56; H133 2.39 6.52 18.25; H134 1.54 7.79 19.14; H135 2.20 8.14 17.55"}, "reactions": [{"sort": "scission of its Hf–Me bond", "equation": "Hf(MeCp)₂Me(OMe) → Hf(MeCp)₂(OMe)* + Me*", "reacting_bonds": {"where_the_path's_search_began": "with the molecule's Hf brought to an O atom bonded to two Al, and its C to an Al atom bonded to three O, across the bond between those", "bonds_to_form": ["Hf100–O71", "C127–Al88"], "bonds_to_break": ["Hf100–C127"], "bonds_free_to_break_or_stay": ["O71–Al88"]}, "outcome": "No barrier was found along this path. DFT followed it downhill to the reacted state. It starts 0.01 eV below the reactants apart, with the gas's nearest atom 3.3 Å from one of the surface's.", "values": [{"quantity": "reaction energy with all the products on the surface, from the reactants apart", "eV": {"r²SCAN+rVV10": -2.9, "HSE06-D3(BJ)": -3.06, "optB88-vdW": -2.94, "rev-vdW-DF2": -2.57, "ωB97M-V": -3.08}, "agreement": "The slab's 5 methods with dispersion agree on the sign, and span 0.51 eV, or 18% of r²SCAN+rVV10's value."}], "states": [{"state": "the path's start", "is": "no minimum, but the point from which DFT's free relaxation began, as the potential's search placed it", "energy_eV": -0.01, "lengths_Å": {"Hf100–O71": 4.51, "C127–Al88": 4.31, "Hf100–C127": 2.27, "O71–Al88": 1.66}}, {"state": "the path's end", "is": "a minimum", "energy_eV": -2.9, "lengths_Å": {"Hf100–O71": 2.02, "C127–Al88": 1.99, "Hf100–C127": 3.69, "O71–Al88": 1.78}, "bonded_neighbours_Å": {"O71": "Al88 1.78, Al89 1.98, Hf100 2.02", "Al88": "O82 1.75, O71 1.78, O61 1.79, C127 1.99", "Hf100": "O132 2.01, O71 2.02, 10 C at 2.47 to 2.64", "C127": "H130 1.09, H128 1.09, H129 1.10, Al88 1.99"}, "bader_charges_e": {"O71": -1.55, "Al88": 2.53, "Hf100": 2.39, "C127": -0.68, "sum over the atoms from the gas": -0.11}, "gap_eV": {"r²SCAN+rVV10": 3.44, "HSE06-D3(BJ)": 4.29}, "dipole_e_Å": 0.51, "other_bonds_since_the_reactants": "Al58–O82 and Al89–O132 formed"}], "positions_Å": {"the path's end": "O61 11.10 5.55 14.88; O71 8.94 6.70 16.32; O82 11.24 8.23 14.86; Al88 10.66 6.95 15.90; Al89 7.63 5.67 15.27; Hf100 8.23 6.59 18.20; C101 7.11 8.22 19.74; C102 6.54 8.50 18.47; C103 5.10 8.41 18.08; C104 7.58 8.99 17.64; C105 8.77 9.04 18.40; C106 8.48 8.58 19.70; H107 6.57 7.84 20.59; H108 4.99 8.15 17.03; H109 4.62 9.39 18.21; H110 4.55 7.69 18.68; H111 7.46 9.26 16.61; H112 9.73 9.38 18.03; H113 9.18 8.50 20.52; C114 7.84 4.72 19.97; C115 8.42 4.04 18.87; C116 7.80 2.91 18.13; C117 9.70 4.60 18.66; C118 9.93 5.59 19.68; C119 8.78 5.64 20.49; H120 6.86 4.52 20.38; H121 8.56 2.18 17.82; H122 7.28 3.24 17.23; H123 7.08 2.39 18.76; H124 10.39 4.31 17.88; H125 10.84 6.15 19.82; H126 8.64 6.27 21.35; C127 11.83 7.05 17.51; H128 12.13 6.08 17.92; H129 12.76 7.56 17.24; H130 11.43 7.64 18.34; C131 5.46 5.21 17.53; O132 6.75 5.70 17.18; H133 5.33 4.19 17.19; H134 4.68 5.82 17.07; H135 5.33 5.26 18.61"}}], "rates": {"about": "Rates are by transition-state theory, from each named method's energies on r²SCAN+rVV10's structures, with a value for each temperature. The spread is the range of the methods' logarithms. rev-vdW-DF2 and optB88-vdW are close kin, so their agreement shows little. Gases are ideal, with their translation, rigid rotation, symmetry number and spin. Calculated vibrations are r²SCAN+rVV10's harmonic ones, of the whole molecule and of the surface's light atoms that it engages. A small imaginary one counts as real, and any under 50 cm⁻¹ is raised to that. Every site is taken to cover 0.2 nm², to match the calculated one, to ignore its neighbours and to trap each molecule that strikes it while it's empty. Desorption follows from that by detailed balance. “At once” marks a constant over kT/h, about 10¹³ s⁻¹, where this theory fails and no spread is given. A reaction's rate is how fast an unreacted site is converted for good, if that were its only reaction. A product can fall back until its by-product leaves, or until a further step uses it up, which is assumed to take a second. Only the time that a site spends unreacted is counted, so a rate can exceed that step's. A reaction with no barrier, whose product lies below the bound molecule, is taken straight from the gas, with no wait as that molecule, so its rate is an upper limit. The rate includes the wait for a molecule, so it can't exceed the collisions, and methods that all reach that limit may still differ on the barrier. Tunnelling, other conformers and a weakly bound molecule's free gliding are left out, so the spread isn't the whole error. These are single steps on an ideal face, and not rates of growth.", "celsius": [150, 250, 350, 450], "gas_pressure_Pa": 10, "log10_collisions_with_a_site_per_second": [4.1, 4.1, 4.0, 4.0], "the_whole_molecule": {"vibrations": "calculated", "entropy_of_adsorption_J_per_mol_K_at_250_C_and_1_bar": -249, "desorption": {"log10_prefactor_per_second_at_250_C": 20.8, "arrhenius_activation_energy_eV_at_250_C": {"r²SCAN+rVV10": 2.68, "rev-vdW-DF2": 2.35, "optB88-vdW": 2.72, "HSE06-D3(BJ)": 2.88, "ωB97M-V": 2.86}, "log10_rate_constant_per_second": {"r²SCAN+rVV10": [-11.1, -5.0, -0.8, 2.1], "rev-vdW-DF2": [-7.2, -1.8, 1.8, 4.4], "optB88-vdW": [-11.6, -5.3, -1.2, 1.8], "HSE06-D3(BJ)": [-13.4, -6.9, -2.4, 0.7], "ωB97M-V": [-13.3, -6.8, -2.3, 0.8], "spread": [6.2, 5.1, 4.2, 3.7]}}, "log10_share_of_sites_taken_if_it_did_not_react": {"r²SCAN+rVV10": [0.0, 0.0, 0.0, 0.0], "rev-vdW-DF2": [0.0, 0.0, 0.0, -0.5], "optB88-vdW": [0.0, 0.0, 0.0, 0.0], "HSE06-D3(BJ)": [0.0, 0.0, 0.0, 0.0], "ωB97M-V": [0.0, 0.0, 0.0, 0.0], "spread": [0.0, 0.0, 0.0, 0.5]}}, "reactions": [{"equation": "Hf(MeCp)₂Me(OMe) → Hf(MeCp)₂(OMe)* + Me*", "note": "No barrier was found on the path to its product. By r²SCAN+rVV10 at 450 °C its product mostly falls back, so its rate rests on the assumed further step, and would be higher if that is quicker.", "vibrations": "calculated", "log10_rate_of_first_reaching_its_product_per_site_per_second": {"r²SCAN+rVV10": [4.1, 4.1, 4.0, 4.0], "rev-vdW-DF2": [4.1, 4.1, 4.0, 4.0], "optB88-vdW": [4.1, 4.1, 4.0, 4.0], "HSE06-D3(BJ)": [4.1, 4.1, 4.0, 4.0], "ωB97M-V": [4.1, 4.1, 4.0, 4.0], "spread": [0.0, 0.0, 0.0, 0.0]}, "log10_rate_per_site_per_second": {"r²SCAN+rVV10": [4.1, 4.1, 4.0, 2.6], "rev-vdW-DF2": [4.1, 4.1, 2.9, 0.2], "optB88-vdW": [4.1, 4.1, 4.0, 2.8], "HSE06-D3(BJ)": [4.1, 4.1, 4.0, 3.5], "ωB97M-V": [4.1, 4.1, 4.0, 3.6], "spread": [0.0, 0.0, 1.1, 3.4]}}]}, "notes_on_the_results": {"doubts": ["The bound molecule has a bond far longer than in the gas (Hf–O, by 20%), so it's only loosely called whole."]}, "run_times": ["placing of the adsorbate's starts, by geometry alone: 14 s on 4 vCPUs (Intel Xeon).", "relaxations with a learned potential, and not DFT, 2 runs (135 atoms): 4 to 51 s each on one shared H100.", "anneals by molecular dynamics, and relaxations with a learned potential, and not DFT, 2 runs (135 atoms): 37 to 49 s each on one shared H100.", "search for poses with the learned potential PET-MAD-S 1.6.0 and D3 (135 atoms): 1,921 s on 16 vCPUs (AMD EPYC).", "r²SCAN+rVV10 relaxation, with the learned potential PET-MAD choosing the steps, 10 runs (99 to 135 atoms): 71 to 236 s each on 16 vCPUs (AMD EPYC, Intel Xeon).", "r²SCAN+rVV10 single point, with a search for lower electronic states, 7 runs (99 to 135 atoms): 41 to 844 s each on 16 vCPUs (AMD EPYC, Intel Xeon).", "r²SCAN+rVV10 relaxation of a molecule in the DFT code, with the learned potential PET-MAD choosing the steps (36 atoms): 74 s on 16 vCPUs (AMD EPYC).", "r²SCAN+rVV10 single point of a molecule in the DFT code, with a search for lower electronic states (36 atoms): 57 s on 16 vCPUs (AMD EPYC).", "search for the step's paths with the learned potential PET-MAD and D3(BJ) (135 atoms): 10,544 s on 16 vCPUs (AMD EPYC).", "first guesses at the step's saddles with the learned potential PET-MAD and D3(BJ) (135 atoms): 606 s on 16 vCPUs (AMD EPYC).", "searches for saddles and their ends with a learned potential, and not DFT, 3 runs (135 atoms): 23 to 507 s each on one shared H100.", "turning groups about their bonds, with no energies: 3 s on 4 vCPUs (Intel Xeon).", "checks of the proposed structures with the learned potential PET-MAD and D3(BJ) (135 atoms): 1,797 s on 8 vCPUs (AMD EPYC).", "r²SCAN+rVV10 search for saddles and their ends in the DFT code, with the learned potential PET-MAD choosing the steps (135 atoms): 424 s on 32 vCPUs (AMD EPYC).", "rev-vdW-DF2 single point of a molecule in the DFT code, with a search for lower electronic states (36 atoms): 27 s on 16 vCPUs (AMD EPYC).", "optB88-vdW single point of a molecule in the DFT code, with a search for lower electronic states (36 atoms): 40 s on 16 vCPUs (Intel Xeon).", "HSE06-D3(BJ) single point of a molecule in the DFT code, with a search for lower electronic states (36 atoms): 16 s on one H200.", "ωB97M-V single point of a molecule in the DFT code, with a search for lower electronic states (36 atoms): 22 s on one H200.", "rev-vdW-DF2 single point, with a search for lower electronic states, 3 runs (99 to 135 atoms): 44 to 98 s each on 16 vCPUs (AMD EPYC, Intel Xeon).", "optB88-vdW single point, with a search for lower electronic states, 3 runs (99 to 135 atoms): 50 to 56 s each on 16 vCPUs (AMD EPYC).", "HSE06-D3(BJ) single point, with a search for lower electronic states, 3 runs (99 to 135 atoms): 134 to 394 s each on 16 vCPUs (AMD EPYC, Intel Xeon).", "ωB97M-V single point, with a search for lower electronic states, 3 runs (99 to 135 atoms): 334 to 2,175 s each on 16 vCPUs (AMD EPYC, Intel Xeon).", "r²SCAN+rVV10 force constants by finite differences in the DFT code, 8 runs (36 to 135 atoms): 75 to 2,562 s each on 16 vCPUs (AMD EPYC, Intel Xeon)."]}